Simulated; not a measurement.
{"formula": "Zn3In2S6", "space_group": "P3m1", "property": "relaxed structure and ground state", "method": {"name": "RPBE", "program": "dft", "in_general": "The crystal is relaxed with density functional theory in a plane-wave PAW code, using RPBE, a GGA functional, with spin. DFT starts from a learned potential's guess (PET-MAD or PET-OMat) where that lies near the starting structure, and from the starting structure too where the guess goes far. A few collinear magnetic orders are tried wherever a moment survives, and the relaxation keeps the starting symmetry unless such an order lowers it. All this is at 0 K, for perfectly ordered crystals, without zero-point energy, spin–orbit coupling, a Hubbard U or long-range dispersion forces."}, "structure": {"cell": {"a": 3.96, "c": 18.831}, "sites": [["Zn", "1a", 0, 0, 0], ["Zn", "1a", 0, 0, 0.4271], ["Zn", "1b", "1/3", "2/3", 0.5942], ["In", "1b", "1/3", "2/3", 0.1824], ["In", "1c", "2/3", "1/3", 0.7995], ["S", "1a", 0, 0, 0.2369], ["S", "1a", 0, 0, 0.5622], ["S", "1a", 0, 0, 0.8787], ["S", "1b", "1/3", "2/3", 0.0468], ["S", "1b", "1/3", "2/3", 0.392], ["S", "1b", "1/3", "2/3", 0.7295]], "relaxed_in": "RPBE", "starting_structure": "a calculated one from the Materials Project", "before_relaxation": {"space_group": "P3m1", "cell": {"a": 3.906, "c": 18.784}, "sites": [["Zn", "1a", 0, 0, 0], ["Zn", "1a", 0, 0, 0.4266], ["Zn", "1b", "1/3", "2/3", 0.5981], ["In", "1b", "1/3", "2/3", 0.1764], ["In", "1c", "2/3", "1/3", 0.8028], ["S", "1a", 0, 0, 0.2313], ["S", "1a", 0, 0, 0.5636], ["S", "1a", 0, 0, 0.8804], ["S", "1b", "1/3", "2/3", 0.0429], ["S", "1b", "1/3", "2/3", 0.3894], ["S", "1b", "1/3", "2/3", 0.7323]]}}, "values": {"volume_Å3_per_atom": 23.25, "density_g_per_cm3": 4.01, "formation_energy_eV_per_atom": -0.594, "band_gap_eV": 0.0, "magnetic_order": "none"}, "notes_on_the_results": {"notes": ["Relaxed Zn₃In₂S₆: space group P3m1, 11 atoms in the primitive cell, 23.25 Å³ per atom, 4.01 g/cm³", "Neighbours: Zn1, Zn2 and Zn3 have 4 S at 2.28 to 2.55 Å [ZnS₄ tetrahedron, angles 105 to 114°]. In1 has 4 S (3 at 2.51 and 1 at 2.55 Å) [InS₄ tetrahedron, angles 104 to 114°]. In2 has 6 S (3 at 2.64 and 3 at 2.73 Å) [InS₆ octahedron, angles 85 to 97°]. S1 has 3 In at 2.51 Å. S2 has 4 Zn (3 at 2.36 and 1 at 2.54 Å). S3 and S6 have 1 Zn at 2.28 to 2.55 Å and 3 In at 2.64 to 2.73 Å. S4 has 3 Zn at 2.45 Å and 1 In at 2.55 Å. S5 has 3 Zn at 2.38 Å. The shortest Zn–Zn distance is 3.89 Å and In–In 3.96 Å.", "The strongest bonds, judged by their lengths, form layers, and the shortest contact between those is Zn–S at 3.58 Å.", "DFT ends in this structure both from the starting structure and from a learned potential's guess.", "Formation energy: −0.594 eV per atom, from hcp Zn (space group P6_3/mmc), tetragonal In (space group I4/mmm) and orthorhombic S₈ (space group Fddd).", "Magnetism: no moments. No lower state came from starting with parallel spins.", "Band gap (RPBE): none, or under 0.05 eV, as the valence and conduction bands touch or nearly do. The density of states at the Fermi level, averaged over about 0.1 eV, is 0.03 per eV per atom."]}, "run_times": {"this_calculation": ["RPBE single point, 5 runs (11 atoms): from 14 s (36 k-points, spin-polarised) to 21 s (162 k-points, spin-polarised, light settings) on 4 vCPUs (Intel Xeon), summing to 82 s.", "RPBE relaxation, 2 runs (11 atoms): 24 s (98 k-points, 6 steps) and 46 s (200 k-points, 9 steps) on 4 vCPUs (Intel Xeon).", "RPBE relaxation (11 atoms, 441 k-points, 2 steps): 6 s on 16 vCPUs (AMD EPYC).", "RPBE single point with band energies, 2 runs (11 atoms, 225 k-points): 13 s (bands at 115 k-points) and 22 s (bands at 338 k-points) on 16 vCPUs.", "RPBE single point with band energies (11 atoms, 225 k-points, bands at 19 k-points): 28 s on 4 vCPUs (Intel Xeon).", "Together these used 23 vCPU-minutes."]}}